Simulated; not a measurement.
{"formula": "Ta4NbRu3", "space_group": "P4/mmm", "property": "relaxed structure and formation energy", "method": {"name": "r²SCAN", "program": "our DFT code", "known_error": "On alloys and other crystals with few anions or none in our tests, it missed measured formation enthalpies by 0.05 eV per atom and volumes by 1.5% on average. Its competing phases and elements may have used any of our builds. Put on one zero, their energies agreed within 0.13 meV per atom in nine of ten, but about one magnetic run in fifty ended in another state."}, "notes": ["A learned potential took the relaxation's first steps, and DFT finished it. No distortion of lower symmetry was looked for, except any that an order of spins or orbitals brings, so the crystal may be unstable against one.", "The values with spin–orbit coupling rest on a further run, with no atom moved. All the others leave it out. In our tests on six compounds, our DFT code and VASP differed by 0.01 eV per atom on average in the coupling's effect on the formation energy.", "The hull is built from a list of measured and predicted phases of these elements, in the same method. Most of those were relaxed by a learned potential and then loosely by DFT, which in a few left the potential's cell as it was.", "In our tests the cohesive energies of 22 transition metals missed by 0.4 eV per atom on average, and a compound carries its elements' errors in proportion.", "The states at the Fermi level are averaged over about 0.1 eV.", "A label such as Ru1 counts that element's sites, in the structure's order.", "The formation energy is relative to bcc Ta, bcc Nb and hcp Ru.", "Our list of phases has no other structure of this formula, so none was compared."], "structure": {"cell": {"a": 4.506, "c": 6.354}, "sites": [["Ta", "4i", 0, 0.5, 0.2491], ["Nb", "1a", 0, 0, 0], ["Ru", "1b", 0, 0, 0.5], ["Ru", "1c", 0.5, 0.5, 0], ["Ru", "1d", 0.5, 0.5, 0.5]], "relaxed_in": "r²SCAN", "before_relaxation": {"source": "a calculated one from the Alexandria database", "space_group": "P4/mmm", "cell": {"a": 4.532, "c": 6.398}, "sites": [["Ta", "4i", 0, 0.5, 0.2499], ["Nb", "1a", 0, 0, 0], ["Ru", "1b", 0, 0, 0.5], ["Ru", "1c", 0.5, 0.5, 0], ["Ru", "1d", 0.5, 0.5, 0.5]]}}, "values": {"formation_energy_eV_per_atom": -0.373, "energy_above_hull_meV_per_atom": 8, "cohesive_energy_eV_per_atom": 7.52, "band_gap_eV": 0.0, "states_at_fermi_level_per_eV_per_atom": 0.52, "unenhanced_sommerfeld_coefficient_mJ_per_K2_per_mol_of_atoms": 1.23, "density_g_per_cm3": 14.41, "volume_Å3_per_atom": 16.13, "magnetic_order": "none", "formation_energy_with_spin_orbit_eV_per_atom": -0.383, "band_gap_with_spin_orbit_eV": 0.0, "states_at_fermi_level_with_spin_orbit_per_eV_per_atom": 0.51, "dimensions_of_bonding": 3, "is_polar": false, "nearest_neighbours_Å": {"Ta–Nb": 2.75, "Ta–Ru": 2.75}, "neighbours": {"Ta": "2 Nb at 2.75 Å, 6 Ru (2 at 2.75 and 4 at 2.76 Å) and 6 Ta (1 at 3.17 and 5 at 3.19 Å)", "Nb": "8 Ta at 2.75 Å and 6 Ru (2 at 3.18 and 4 at 3.19 Å)", "Ru1": "8 Ta at 2.76 Å, 2 Nb at 3.18 Å and 4 Ru at 3.19 Å", "Ru2": "8 Ta at 2.75 Å, 2 Ru at 3.18 Å and 4 Nb at 3.19 Å", "Ru3": "8 Ta at 2.76 Å and 6 Ru (2 at 3.18 and 4 at 3.19 Å)"}, "lowest_mixture_of_other_formulas": [{"formula": "Ta3NbRu2", "space_group": "Cmmm", "share_of_atoms": 0.75, "formation_energy_eV_per_atom": -0.365, "structure_is_from": "Alexandria"}, {"formula": "TaRu", "space_group": "P2/m", "share_of_atoms": 0.25, "formation_energy_eV_per_atom": -0.429, "structure_is_from": "our own calculations"}], "energy_above_that_mixture_meV_per_atom": 8}, "notes_on_the_results": {"notes": ["The relaxed crystal is itself among the listed phases, one from Alexandria.", "No lower state came from starting with parallel or opposed spins."]}, "run_times": {"relaxation_and_ground_state": ["The learned potential PET-MAD, first guess at the structure, which DFT may not use (8 atoms): 15 s on 4 vCPUs (AMD EPYC).", "Our DFT code, r²SCAN single point, 9 runs: from 9 s (8 atoms, 256 k-points, light settings) to 37 s (16 atoms, 128 k-points, spin-polarised, light settings) on 4 vCPUs (AMD EPYC), summing to 2.9 min.", "Our DFT code, r²SCAN single point (16 atoms, 128 k-points, spin-polarised, light settings): 16 s on 16 vCPUs (AMD EPYC).", "Our DFT code, r²SCAN relaxation (8 atoms, 256 k-points, 5 steps): 12 s on 4 vCPUs (AMD EPYC).", "Our DFT code, r²SCAN relaxation (8 atoms, 640 k-points, 4 steps): 7 s on 16 vCPUs (AMD EPYC).", "Our DFT code, r²SCAN single point with band energies (8 atoms, 360 k-points, bands at 186 k-points): 13 s on 4 vCPUs (AMD EPYC).", "Our DFT code, r²SCAN single point with density of states (8 atoms, 245 k-points, 1,960-point k-mesh for the density of states): 9 s on 4 vCPUs (AMD EPYC).", "Our DFT code, r²SCAN+SOC single point with density of states (8 atoms, 245 k-points, 1,960-point k-mesh for the density of states): 23 s on 16 vCPUs (AMD EPYC).", "Together these used 27 vCPU-minutes."]}}